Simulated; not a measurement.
{"formula": "CsCeCl4", "space_group": "Cmcm", "property": "Bader charges", "method": {"name": "r²SCAN+U (U = 1 eV on Ce), with Bader's analysis of the density", "program": "our DFT code", "known_error": "In our tests on over 100 crystals, our DFT code's and VASP's mean charges of an element differed by 0.01 e in the median, and by about 0.3 e at most, in perchlorates, where our DFT code's match a calculation with all the electrons."}, "notes": ["A Bader charge is not an oxidation state: in a salt it's usually smaller, and in an alloy it also counts how the atoms share the space.", "Our own script averages the atoms' charges, and gives any maximum of the density on a bond between two like atoms of a non-metal or metalloid to those atoms.", "The remaining notes are on the crystal's structure and ground state.", "In our tests on UO₂, CeO₂ and CeF₃, the gap in r²SCAN+U was about 1 to 3 eV too narrow (against the measured gaps in Chen and Kaltsoyannis, J. Phys. Chem. C 126, 11426, 2022; Lukens et al., Chemical Science, 2023; and Itoh et al., Journal of Luminescence, 2009).", "r²SCAN+U can choose the wrong magnetic order, or give one to a crystal that really has none."], "structure": {"cell": {"a": 5.627, "b": 21.083, "c": 7.963}, "sites": [["Cs", "4c", 0, 0.327, 0.25], ["Ce", "4c", 0, 0.0942, 0.25], ["Cl", "4a", 0, 0, 0], ["Cl", "4c", 0, 0.5911, 0.25], ["Cl", "8f", 0, 0.1835, 0.0097]], "relaxed_in": "r²SCAN+U (U = 1 eV on Ce)", "starting_structure": "a calculated one from the Alexandria database"}, "values": {"mean_charges_e": {"Cs": 0.9, "Ce": 2.11, "Cl": -0.75}, "mean_basin_volumes_Å3": {"Cs": 39.8, "Ce": 20.2, "Cl": 37.0}}, "ground_state": {"method": "r²SCAN+U", "program": "our DFT code", "energy_above_hull_meV_per_atom": 53, "magnetic_order": "antiferromagnetic"}, "notes_on_the_results": {"notes": ["The basins leave out 12% of the cell, where the density is under 0.001 electrons per bohr³."]}, "run_times": {"this_property": ["Our DFT code, r²SCAN+U single point with Bader charges (24 atoms, 72 k-points, spin-polarised): 2.8 min on 16 vCPUs (Intel Xeon)."]}}